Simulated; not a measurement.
{"formula": "VRuAs", "space_group": "F-43m", "property": "point defect", "of": {"defect": "Ru vacancy"}, "method": {"name": "HSE06 supercell at one k-point, with the atoms held where r²SCAN left them after a search in PBEsol, and corrected for its size", "program": "VASP 6.6.1, with our DFT code for the band gap and the permittivities, and pydefect 0.10.1 for the correction"}, "notes": ["Charges from +2 to −2 were calculated, in a supercell of 48 atoms whose images lie 10.0 Å apart. There, at one mean-value k-point, away from Γ, VASP relaxed eight defect structures with PBEsol, and then, with r²SCAN, the best at each charge that the defect held. A relaxation stops, often at its first step in the second functional, once it is predicted to gain under 4 meV more in the first or 8 meV in the second, and that gain is counted. One that runs out of steps may have up to 50 meV left. The size correction (after Kumagai and Oba) uses a static permittivity of 45.", "VASP then ran HSE06 on one of the defect's structures and on the perfect cell, with the atoms held. Those are the states that were stable in r²SCAN or might become so, and the hybrid hasn't tested any other charge. The valence-band top is the perfect cell's highest level, moved by r²SCAN's step from its k-point to the true top, and the gap of 1.2 eV is HSE06's by our DFT code."], "caution": "Some of these results are doubtful; see the notes after them.", "values": {"host_band_gap_eV": 1.16, "stable_charges": null, "transition_levels": [{"charges": "+2/+1", "above_valence_band_eV": null, "below_conduction_band_eV": null}, {"charges": "+1/0", "above_valence_band_eV": null, "below_conduction_band_eV": null}]}, "structure": {"cell": {"a": 5.75}, "sites": [["V", "4a", 0, 0, 0], ["Ru", "4c", 0.25, 0.25, 0.25], ["As", "4b", 0.5, 0.5, 0.5]], "relaxed_in": "r²SCAN", "starting_structure": "a calculated one from the Open Quantum Materials Database"}, "ground_state": {"method": "r²SCAN", "program": "our DFT code", "energy_above_hull_meV_per_atom": 0, "magnetic_order": "none"}, "notes_on_the_results": {"notes": ["In a hybrid, at least one of this crystal's defects came out stable throughout the gap with its spin spread over many atoms. So the host's own atoms probably take moments in any cell that has spin, which then lies far too low beside those that were run without it. No charge or level here is settled.", "As the Fermi level rises through the gap, the defect's charge seems to go from +2 to +1, then 0. (+2/+1) isn't settled: at a charge of +1, its electron might trap itself in so polar a crystal, and no distortion that would trap it was calculated. (+1/0) isn't settled: at a charge of +1, its electron might trap itself in so polar a crystal, and no distortion that would trap it was calculated. It isn't known whether the defect can turn negative.", "Counting from the valence-band top, the study from r²SCAN's energies, in the same gap, has (+2/+1) not settled; (+1/0) not settled. Not all of that study's levels are settled.", "At a charge of +2, its 4 nearest V (at first 2.49 Å away) move about 0.15 Å inwards, and its 4 nearest As (at first 2.49 Å away) move about 0.1 Å inwards.", "The remaining notes are on the crystal's structure and ground state.", "Learned potentials relaxed some other structures of this formula and put them higher, and DFT didn't calculate them, so one may still be lower.", "In r²SCAN, a gap as narrow as this crystal's is often half the real one, or less."], "on_the_method": {"known_error": "This sort of defect wasn't checked systematically, but donors' levels deeper than 0.1 eV were 0.3 eV from measured ones on average, and anion vacancies' 0.5 eV."}}, "run_times": {"this_property": ["Our DFT code, r²SCAN single point (3 atoms, 6×6×6 k-mesh): 5 s on 4 vCPUs (AMD EPYC).", "Our DFT code, HSE06 single point with band energies (3 atoms, 7×7×7 k-mesh, bands at 7 k-points): 45 s on 16 vCPUs (AMD EPYC).", "Our DFT code, r²SCAN single point with band energies (3 atoms, 7×7×7 k-mesh, bands at 4 k-points): 5 s on 4 vCPUs (AMD EPYC).", "Our DFT code, r²SCAN DFPT Γ-point phonons, permittivity and Born charges with their ground state (3 atoms, 8×8×8 k-mesh, further k-points of its own for the field's response): 19 s on 4 vCPUs (AMD EPYC).", "pydefect, finite-size charge corrections, 8 runs: 2 to 3 s each on 4 vCPUs (AMD EPYC), summing to 17 s.", "Its runs, timed or not, include those on the perfect crystal, and the semilocal search for the defect's structures."]}}